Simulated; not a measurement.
{"formula": "Pt2CrAl", "space_group": "I4/mmm", "property": "altermagnetism and spin splitting", "method": {"name": "r²SCAN", "program": "dft", "known_error": "Its classing of a given order agreed with a second analysis for all 137 antiferromagnets in our tests, so it is as sure as the calculated order and structure."}, "notes": ["The values leave out spin–orbit coupling.", "The remaining notes are on the crystal's structure and ground state.", "r²SCAN puts the magnetic metals Cr, Fe and Co too low in energy beside many of their compounds, so one that has been made can seem unstable, most of all where that element is among its competing phases.", "r²SCAN can give a metal moments that are too large, or that the real one lacks, and can choose the wrong order."], "structure": {"cell": {"a": 4.022, "c": 7.173}, "sites": [["Pt", "4d", 0, 0.5, 0.25], ["Cr", "2a", 0, 0, 0], ["Al", "2b", 0, 0, 0.5]], "relaxed_in": "r²SCAN", "starting_structure": "a calculated one from the Alexandria database"}, "values": {"is_altermagnet": false, "largest_spin_moment_within_a_sphere_μB": 3.32}, "ground_state": {"method": "r²SCAN", "program": "dft", "energy_above_hull_meV_per_atom": 25, "magnetic_order": "antiferromagnetic"}, "notes_on_the_results": {"notes": ["In the calculated order, spins are parallel out to 4.02 Å, and opposed in all of the Cr–Cr pairs at 4.58 Å and in none at 5.69 Å. The real crystal's pattern can be another.", "It isn't an altermagnet, since a translation takes one spin's atoms to the other's, which makes the two spins' bands the same at every k-point. None of the orders that were searched is one."]}}